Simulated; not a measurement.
{"step": "AlH(CH3)2* → AlH(CH3)* + CH3*", "face": "γ-TiAl(110)", "about": "Part of a network of reactions for the thermal atomic layer deposition of TiAl on itself. The slab was cut from the crystal at rev-vdW-DF2's lattice (a = 2.808, c = 4.064 Å), and is 8.4 Å thick, with its lowest 57% of atoms held and Al outermost. Its indices are those of the usual four-atom cell, whose a is √2 times that one. In rev-vdW-DF2 it had the lowest surface energy, by only 1 to 3%, of 8 endings of 5 low-index faces that aren't polar, each in its smallest cell, at chemical potentials midway between those of the film's equilibria with its two neighbouring solids. In rev-vdW-DF2's tests of this slab with Cl, CO and an adatom, a finer k-mesh than the energies' moved an energy of adsorption by up to 0.02 eV (1.3%), a wider cell (where the site was the same) by 0.02 eV (1.4%), and more held layers by 0.09 eV (6.0%), where the percentages are of those energies' mean size. The film is taken to be this form of the crystal, though it may grow in another, or be amorphous. The clean slab has no moment in rev-vdW-DF2, but r²SCAN+rVV10 has a magnetic state that is 5 meV an atom lower, which isn't used.", "method": "Plane-wave PAW DFT in our DFT code. rev-vdW-DF2 made the structures and vibrations, from starts that learned potentials proposed, and r²SCAN+rVV10, optB88-vdW and RPBE are single points on those structures. optB88-vdW is close kin to rev-vdW-DF2, so their agreement shows little, and RPBE has no dispersion, so it binds large fragments too weakly. A star marks what is adsorbed. Each fragment is alone in its cell on a clean face, where a film that grows is crowded and rough. Energies are electronic, with no zero-point energy unless they say so. The slab is Al48Ti36, with its lowest 48 atoms held, in a cell of 1.37 nm² by 25 Å, with a dipole correction. Its k-mesh is 2×2 shifted for structures and 3×3 for energies, which are extrapolated from a Gaussian smearing of 0.2 eV. Each energy had a search for lower electronic states. rev-vdW-DF2's also tested for a magnet, and the other methods have spin only where it found one. Wavenumbers are with the slab held still, so by the reduced mass the stretch of a bond to one of its atoms is too low, by up to about half where that atom is much the lighter. Reactants and products are each at their lowest found, and apart, from runs that aren't among those timed here. For a metal complex that any cycle doses, a whole silane, H2, O2, O3 and N2O, that is only among the forms in which it lands from the gas. Free molecules and solids were relaxed in rev-vdW-DF2 too, in cells and meshes of their own, and each method has one cutoff for them and the slab. Atoms count as bonded within 1.22 times the sum of their covalent radii plus 0.1 Å, and hollows of different stacking aren't told apart.", "search": "The learned potential PET-MAD began 18 scans and 40 guesses with the bonds half made, and refined the lowest, which it also tried at 24 other places. Another learned potential climbed from 32 copies of the lowest tops. DFT tried 1 of the lowest paths, and a lower one may exist. Moves between sites and conformers are taken to be faster than the step. One calculator jumped between all these structures, which is the likely cause of any warning on its trajectory's energy.", "known_errors": ["Against 15 barriers of small molecules on Ru, Rh, Ir and NiAl, derived from measurements (three are those of functionals that match molecular beams, one of them RPBE), the mean absolute error was 0.41 eV (46% of the mean size) in rev-vdW-DF2, 0.50 (55%) in r²SCAN+rVV10, 0.35 (39%) in optB88-vdW and 0.16 (18%) in RPBE. On average rev-vdW-DF2 put the 7 from the gas 0.56 eV (77%) too low, the 5 splittings on the surface 0.29 eV (31%) too low and the 3 recombinations 0.28 eV (22%) too high. In rev-vdW-DF2, 29 differences between them of over 0.2 eV (0.87 on average) were 58% off, and 86% had the right sign. So rev-vdW-DF2 missed our pass mark (0.2 eV and 25%, with differences under 50% off and 85% right in sign). RPBE met it. Trends between faces are barely tested. No measured case had a halogen, a precursor or a large ligand, or was on Mo or a silicide.", "In all 26 whole reactions that were checked against tabulated enthalpies (of metal halides, carbonyls and RuO₄), all four methods put the way from the gaseous precursor to the film too far uphill, by a mean 1.6 to 1.9 eV a molecule (47% to 57% of the mean size). Their spread doesn't show this error, and how it's shared among the steps is unknown.", "A random 162 steps were searched again on PET-MAD alone, about three times as hard and from another seed. In rev-vdW-DF2 its top was over 0.1 eV lower (about 14% of a typical barrier) in 24, and that much higher in 11. Only 10 of the lower ones were converged saddles that lead to the products, and those were at most 0.5 eV lower.", "As a test of the program alone, VASP made r²SCAN+rVV10 single points on the same structures for 1099 steps of smaller fragments without spin. Its barriers differed from our DFT code's by a mean 0.004 eV (0.6% of their mean size), and by at most 0.03."], "outcome": "On the lowest proposed path DFT couldn't converge this step's saddle, so the barrier is only an estimate, which may be too high or too low. The top is no stationary point: DFT relaxed it with its reacting coordinates held where PET-MAD's path was highest, and with springs on any other bond within the adsorbate that was about to part. ", "reaction_energy_eV": {"rev-vdW-DF2": 0.09, "r²SCAN+rVV10": 0.14, "optB88-vdW": 0.01, "RPBE": -0.15, "range": "0.29 eV, of values near zero (0.13 eV without RPBE)", "signs": "differ, but only by RPBE's"}, "in_rev-vdW-DF2": {"apart": {"AlH(CH3)2*": "Al to 2 Al and 2 Ti; C to 1 Al; H to 1 Al and 1 Ti", "AlH(CH3)*": "Al to 4 Al and 1 Ti; H to 1 Al", "CH3*": "C to 1 Al"}, "at_the_top": {"bonds_to_the_slab_Å": {"Al1–Al(s)": [2.6, 2.84, 2.9, 3.15], "Al1–Ti(s)": [2.64], "C6–Al(s)": [2.1, 2.5], "H10–Al(s)": [1.72]}, "own_bonds_Å": {"Al1–C2": 1.97, "Al1–H10": 1.85}, "bader_charge_e": -1.44, "bader_charges_e": {"Al1": 0.94, "C2": -0.7, "C6": -0.8}, "work_function_eV": {"clean": 4.29, "with_it": 4.22}, "d_band_centre_of_the_bonded_atoms_when_clean_eV": 1.13, "largest_move_of_a_slab_atom_Å": 0.25, "wavenumbers_cm-1": "66i 66 99 112 117 150 182 209 216 381 462 478 613 620 626 644 987 1165 1168 1366 1384 1389 1394 1400 2837 2909 2929 3004 3006 3009", "structure_Å": "Al1 0.00 0.00 1.32; C2 0.57 -0.36 3.17; H3 0.90 0.57 3.66; H4 1.41 -1.08 3.21; H5 -0.26 -0.77 3.76; C6 -1.82 -2.90 1.83; H7 -2.34 -3.86 2.04; H8 -2.39 -2.19 2.46; H9 -0.79 -2.98 2.21; H10 -1.52 0.95 1.77; Ti(s) 0.16 -0.37 -1.30; Al(s) -2.07 1.06 0.15; Al(s) 2.29 1.05 -0.01; Al(s) 2.25 -1.76 -0.03; Al(s) -1.91 -1.78 0.06; Al(s) -1.87 -4.55 -0.05"}}, "run_times": ["a search for a fragment's poses with the learned potential PET-MAD (94 atoms): 965 s on 16 vCPUs (AMD EPYC).", "a search for a step's saddles with the learned potential PET-MAD (94 atoms): 2,974 s on 16 vCPUs (Intel Xeon).", "rev-vdW-DF2 search for a saddle and its ends in our DFT code, with the learned potential PET-MAD choosing the steps, 2 runs (94 atoms): 656 to 4,583 s each on 16 vCPUs (Intel Xeon).", "rev-vdW-DF2 relaxation of a slab in our DFT code (84 atoms): 24 s on 16 vCPUs (AMD EPYC).", "rev-vdW-DF2 single point on a slab in our DFT code, with a search for lower electronic states, 3 runs (84 to 94 atoms): 22 to 282 s each on 16 vCPUs (AMD EPYC).", "r²SCAN+rVV10 single point on a slab in our DFT code, with a search for lower electronic states, 2 runs (84 to 94 atoms): 85 to 128 s each on 16 vCPUs (AMD EPYC).", "optB88-vdW single point on a slab in our DFT code, with a search for lower electronic states, 2 runs (84 to 94 atoms): 35 to 186 s each on 16 vCPUs (AMD EPYC, Intel Xeon).", "RPBE single point on a slab in our DFT code, with a search for lower electronic states, 2 runs (84 to 94 atoms): 26 to 49 s each on 16 vCPUs (AMD EPYC).", "searches for saddles and their ends with a learned potential, and not DFT (94 atoms): 31 s on one shared H100.", "rev-vdW-DF2 force constants of an adsorbate by finite differences in our DFT code, 2 runs (94 atoms): 385 to 433 s each on 16 vCPUs (AMD EPYC)."]}